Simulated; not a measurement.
{"formula": "BaCaRh2In4", "space_group": "Amm2", "property": "plasma frequency and Fermi velocity", "method": {"name": "r²SCAN", "program": "The DFT code and BoltzTraP2 26.3.1", "known_error": "In our tests on 28 metals, its plasma frequencies missed the measured ones by 13% in the median and were mostly too high, most of all in the magnets Fe and FeSn, at 1.7 and 2.6 times the measured."}, "notes": ["BoltzTraP2 interpolated the bands from 1212 irreducible k-points. The sums over the Fermi surface are at 300 K, without spin–orbit coupling. The plasma frequency is Drude's, unscreened. All electrons are taken to have one mean free path λ, which isn't calculated. Correlations that make electrons heavier are left out."], "structure": {"cell": {"a": 8.072, "b": 4.415, "c": 10.806}, "sites": [["Ba", "2a", 0, 0, 0], ["Ca", "2b", 0.5, 0, 0.1141], ["Rh", "2a", 0, 0, 0.2709], ["Rh", "2b", 0.5, 0, 0.8406], ["In", "4c", 0.2052, 0, 0.7135], ["In", "4c", 0.3104, 0, 0.3992]], "relaxed_in": "r²SCAN", "starting_structure": "a calculated one from the Open Quantum Materials Database"}, "values": {"plasma_frequency_eV": 3.95, "rms_fermi_velocity_1e5_m_per_s": 5.6, "resistivity_times_mean_free_path_1e-16_ohm_m2": 18.6, "lowest_plasma_frequency_eV": 2.9, "highest_plasma_frequency_eV": 4.63, "resistivity_times_mean_free_path_along_best_axis_1e-16_ohm_m2": 13.2, "resistivity_times_mean_free_path_along_worst_axis_1e-16_ohm_m2": 30.9}, "ground_state": {"method": "r²SCAN", "program": "dft", "energy_above_hull_meV_per_atom": 26, "magnetic_order": "none"}, "notes_on_the_results": {"notes": ["The plasma frequency is 4.63 eV along b, 4.12 along a and 2.90 along c, with a root mean square of 3.95. On their own k-mesh, these sums have 0.46 states per eV and atom at the Fermi level.", "The resistivity times λ is 13.2 × 10⁻¹⁶ Ω m² along b, 19.0 along a and 30.9 along c, with a harmonic mean of 18.6."]}, "run_times": {"this_property": ["r²SCAN single point with band energies (8 atoms, 240 k-points, bands at 88 k-points): 29 s on 4 vCPUs (AMD EPYC).", "r²SCAN single point with band energies, 6 runs (8 atoms, 240 k-points): from 18 s (bands at 460 k-points) to 31 s (bands at 320 k-points) on 16 vCPUs (AMD EPYC), summing to 2.4 min.", "BoltzTraP2, band interpolation and Boltzmann transport, 4 runs (8 atoms, 5 bands): from 4 s (88 irreducible k-points) to 16 s (1,212 irreducible k-points) on 4 vCPUs (Intel Xeon), summing to 36 s.", "Together these used 42 vCPU-minutes."]}}